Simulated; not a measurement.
{"formula": "MoPt", "space_group": "Pmma", "property": "relaxed structure and ground state", "method": {"name": "rVV10", "program": "VASP 6.6.1", "in_general": "The crystal is relaxed with density functional theory in VASP, a plane-wave PAW code, using rVV10, a nonlocal van der Waals functional, with spin. DFT starts from a learned potential's guess (PET-MAD or PET-OMat) where that lies near the starting structure, and from the starting structure too where the guess goes far. A few collinear magnetic orders are tried wherever a moment survives, and the relaxation keeps the starting symmetry unless such an order lowers it. All this is at 0 K, for perfectly ordered crystals, without zero-point energy, spin–orbit coupling or a Hubbard U. VASP gives the energies, forces and stresses, and our own optimiser moves the atoms and the cell, with the stress corrected for the finite cutoff."}, "values": {"volume_Å3_per_atom": 15.84, "density_g_per_cm3": 15.25, "formation_energy_eV_per_atom": -0.296, "band_gap_eV": 0.0, "magnetic_order": "none"}, "structure": {"cell": {"a": 4.548, "b": 2.779, "c": 5.015}, "sites": [["Mo", "2e", 0.25, 0, 0.1628], ["Pt", "2f", 0.25, 0.5, 0.6647]], "relaxed_in": "rVV10", "starting_structure": "a calculated one from the Materials Project", "before_relaxation": {"space_group": "Pmma", "cell": {"a": 4.477, "b": 2.734, "c": 4.958}, "sites": [["Mo", "2e", 0.25, 0, 0.1618], ["Pt", "2f", 0.25, 0.5, 0.6627]]}}, "notes_on_the_results": {"notes": ["Relaxed MoPt: space group Pmma, 4 atoms in the primitive cell, 15.84 Å³ per atom, 15.25 g/cm³", "Neighbours: Mo has 4 Mo (2 at 2.78 and 2 at 2.80 Å) and 8 Pt (4 at 2.80, 2 at 2.86 and 2 at 2.87 Å) [anticuboctahedron]. Pt has 4 Pt (2 at 2.78 and 2 at 2.81 Å) and 8 Mo (4 at 2.80, 2 at 2.86 and 2 at 2.87 Å) [anticuboctahedron].", "Formation energy: −0.296 eV per atom, from bcc Mo (space group Im-3m) and fcc Pt (space group Fm-3m).", "Magnetism: no moments. No lower state came from starting with parallel or opposed spins.", "Band gap (rVV10): none, so it is a metal. The density of states at the Fermi level, averaged over about 0.1 eV, is 0.86 per eV per atom."]}, "run_times": {"this_calculation": ["VASP, rVV10 single point, 9 runs (light settings): from 33 s (4 atoms, 384 k-points) to 2.5 min (8 atoms, 192 k-points, spin-polarised) on 16 vCPUs, summing to 11 min.", "The learned potential PET-OMat, finite-difference Hessian to precondition DFT's relaxation, 2 runs (4 atoms): 9 s each on 4 vCPUs (AMD EPYC).", "VASP, rVV10 relaxation, 2 runs (4 atoms, 3 steps): 97 s (320 k-points) and 4.5 min (1,728 k-points) on 16 vCPUs (AMD EPYC).", "VASP, rVV10 single point with band energies (4 atoms, 672 k-points, bands at 307 k-points): 88 s on 16 vCPUs (AMD EPYC).", "Together these used 4.8 vCPU-hours."]}}